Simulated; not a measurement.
{"material": "amorphous Al₄₀Ta₃₇Zr₁₈Si₅ oxide", "nominal_atomic_percent": {"Al": 13.4, "O": 66.5, "Si": 1.68, "Ta": 12.4, "Zr": 6.03}, "how_its_cells_were_made": "The learned potential PET-MAD-S 1.6 cooled 6 melts of about 100 atoms (starting temperature 4000 to 4500 K) at 87 to 98 K/ps, with its pressure corrected to DFT's, to 45% of their starting temperature, and then to 300 K in a few ps. VASP, in r²SCAN+rVV10 without spin, then relaxed each glass's atoms and volume at 0 K. Springs kept the hot anions from pairing. So fast a quench leaves more disorder than a real glass has, and the composition may really crystallise or unmix.", "cell": "Number 3 of 6. One cell's values scatter about the glass's.", "atoms_in_the_cell": {"Al": 14, "O": 67, "Si": 2, "Ta": 12, "Zr": 6}, "structure": {"method": "A learned potential's quench, last relaxed in r²SCAN+rVV10 by our DFT code.", "cubic_cell_side_angstrom": 10.75, "positions_angstrom": {"Al": [[1.69, 8.37, 10.71], [6.67, 4.2, 10.65], [10.65, 9.45, 1.78], [3.53, 9.63, 8.41], [6.16, 7.11, 10.71], [1.52, 8.08, 3.28], [10.28, 7.3, 8.43], [5.88, 0.29, 7.46], [0.02, 5.58, 6.2], [8.68, 6.64, 0.81], [0.99, 2.78, 9.03], [7.37, 2.46, 4.04], [4.38, 2.46, 9.24], [5.1, 9.86, 10.63]], "O": [[10.01, 0.63, 7.19], [4.63, 10.55, 1.58], [2.06, 7.84, 5.03], [6.7, 9.69, 6.62], [4.64, 1.0, 10.21], [0.36, 9.39, 3.49], [6.94, 6.98, 6.16], [8.98, 7.31, 2.45], [0.64, 9.36, 6.79], [4.56, 6.31, 10.6], [0.84, 6.93, 7.17], [0.14, 1.44, 4.19], [9.68, 5.07, 0.93], [7.31, 5.89, 4.01], [8.83, 9.41, 4.89], [4.62, 2.45, 2.06], [5.42, 8.36, 0.98], [7.82, 8.18, 0.17], [6.71, 8.72, 3.59], [4.53, 7.31, 3.93], [7.45, 4.09, 6.6], [6.83, 10.58, 0.27], [0.55, 8.55, 9.26], [3.04, 5.0, 8.28], [4.42, 2.77, 7.51], [10.16, 3.97, 5.63], [0.46, 1.26, 9.82], [1.75, 6.32, 3.11], [4.66, 10.24, 4.17], [7.86, 4.11, 9.39], [1.6, 2.87, 7.34], [6.86, 1.05, 3.06], [1.86, 5.1, 5.65], [0.74, 4.28, 10.04], [3.32, 9.3, 10.24], [6.1, 3.58, 4.35], [5.01, 3.89, 10.05], [2.06, 1.55, 1.74], [5.46, 9.58, 8.81], [1.99, 6.57, 10.54], [7.05, 1.4, 8.15], [2.69, 2.6, 9.75], [9.09, 10.07, 1.54], [5.78, 1.06, 5.72], [4.47, 5.26, 5.9], [3.82, 4.75, 3.37], [3.11, 8.29, 7.41], [7.07, 5.77, 0.66], [9.15, 10.19, 9.67], [0.81, 3.94, 2.87], [0.59, 7.78, 1.44], [9.62, 6.65, 9.96], [1.08, 9.99, 0.59], [4.09, 0.14, 7.22], [2.04, 10.66, 8.66], [9.86, 5.56, 7.82], [8.3, 1.56, 5.28], [2.94, 8.7, 2.44], [8.65, 3.25, 3.15], [9.82, 6.66, 5.08], [6.43, 7.0, 8.97], [6.97, 2.71, 0.75], [9.97, 3.04, 8.48], [2.64, 4.41, 1.11], [8.89, 8.2, 7.79], [2.1, 10.74, 5.24], [3.23, 2.52, 4.92]], "Si": [[1.74, 8.15, 6.6], [8.25, 9.77, 0.21]], "Ta": [[6.38, 5.03, 5.45], [9.63, 4.7, 9.54], [7.07, 8.08, 7.64], [5.93, 1.35, 1.4], [3.31, 5.12, 10.19], [8.39, 7.45, 4.17], [3.04, 3.84, 6.77], [3.77, 0.72, 5.4], [10.28, 3.16, 3.98], [3.22, 6.05, 4.44], [4.76, 8.86, 2.75], [0.09, 10.46, 8.7]], "Zr": [[6.99, 10.42, 4.71], [0.88, 5.56, 1.32], [8.46, 2.38, 7.27], [10.65, 10.51, 5.25], [2.85, 3.03, 2.75], [2.4, 0.69, 0.02]]}}, "density": {"method": "The volume that VASP's r²SCAN+rVV10 gave after the learned potential's quench.", "known_error": "It was 4% from the measured density (root mean square) in 45 oxide glasses and dense films.", "g_per_cm3": 5.65}, "thermal_conductivity": {"method": "Calculated by the harmonic theory of Allen and Feldman, in r²SCAN+rVV10 without spin, by our plane-wave PAW DFT code. That relaxed the cell's atoms again at its volume, to 0.003 eV/Å, and found its force constants by perturbation theory, at 500 eV and Γ. They were interpolated to 4×4×4 wavevectors, with the long-ranged forces of the Born charges. A mode's diffusivity sums its couplings to the others by the heat flux, and we gave that sum's delta function a Gaussian's standard deviation of 1.3 meV, which is four spacings of the lower half of the modes. The modes have Bose–Einstein statistics, and the structure is frozen at every temperature. Anharmonicity, the long free paths of sound waves, any electrons' heat and a film's interfaces are left out.", "known_error": "It usually reads low, and it failed its check on films. For about 55 bulk oxide glasses at room temperature, it gave a median 0.8 of the measured value, and 0.65 to 1.1 for eight in ten. About a quarter of those were measured as diffusivities, which we multiplied by our own heat capacities. For 19 oxide and nitride films the median was 0.8 too, but that range was 0.5 to 1.6, and it predicted the changes between one laboratory's films no better than assuming none. In–Zn and In–Ga–Zn oxides read 0.45 to 0.75, and no oxide of Hf or Zr could be checked. Other temperatures are nearly unchecked, and the cold values can be much lower still, as Si₃N₄'s was at 100 K.", "at_300_k_w_per_m_k": 0.837, "along_x_y_and_z_at_300_k_w_per_m_k": [0.873, 0.865, 0.772], "by_temperature_w_per_m_k": {"100 K": 0.386, "150 K": 0.551, "200 K": 0.675, "250 K": 0.768, "300 K": 0.837, "400 K": 0.928, "500 K": 0.981, "600 K": 1.01}}, "dielectric_response": {"method": "Perturbation theory in r²SCAN+rVV10 by our DFT code, on a shifted 2×2×2 mesh, with the ions' part from the harmonic modes at Γ. One soft mode can dominate that part in a cell.", "known_error": "These weren't themselves checked against measurements. In 356 oxide cells both constants were a median 2% above those of a method in VASP, whose static constant erred by about 25% against measured oxides. That one was 1.6 to 1.8 times too high for five of nine films with much La or Zr, and only 0.4 to 0.6 of the four highest measured constants, those of Nb₂O₅, SrTa₂O₆, LaLuO₃ and a bismuth borate.", "electronic_dielectric_constant": 3.72, "static_dielectric_constant": 14.7, "mean_born_charges_e": {"Al": 3.09, "O": -2.19, "Si": 3.59, "Ta": 5.45, "Zr": 5.17}}, "run_times": ["r²SCAN+rVV10 relaxation, perturbation theory with a field and Allen–Feldman sums in our DFT code (101 atoms): 532 s on 16 vCPUs (AMD EPYC)."]}